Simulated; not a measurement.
{"series": "Responses to fields and strains: ZrO2, in a cell of 32 formula units, as a film at +3% strain", "what_changes": "the film's plane", "about": "These values are gathered from the members' own records, and the series may have further members that aren't given here. A pair of members is compared in the methods that have both. The methods disagree on it if two put it in opposite orders, each by more than any stated margin, and it's otherwise too close to tell if one is within that margin. Signs are counted likewise. A percentage is null where the mean size is within the margin. Agreement between methods doesn't show that they're right.", "quantities": [{"quantity": "the polar phase's static permittivity normal to the film", "methods_and_checks": ["DFT, for one domain at 0 K, from structures that the learned potential PET-MAD proposed. Each functional has its own relaxations. Against measurements, the static permittivity of stress-free cells in r²SCAN+rVV10 had errors of −31 to +145% (8 values) in HfO2 and its alloys and −11 to +27% (6 values) in ZrO2 and its alloys."], "members": [{"member": "(001)", "r²SCAN+rVV10": 30.0, "r²SCAN": 31.6, "PBEsol": 31.0, "LDA": 28.2}, {"member": "(111)", "r²SCAN+rVV10": 29.7, "r²SCAN": 32.0, "PBEsol": 31.2, "LDA": 28.6}, {"member": "(011)", "r²SCAN+rVV10": 30.2, "r²SCAN": 31.5, "PBEsol": 31.6, "LDA": 29.1}, {"member": "(101)", "r²SCAN+rVV10": 29.1, "r²SCAN": 34.5, "PBEsol": 30.6, "LDA": 27.1}], "agreement": {"margin": 0.3, "all methods": {"on_each_member's_sign": {"agree": 4, "disagree": 0}, "on_each_pair's_order": {"agree": 0, "disagree": 4, "too_close_to_tell": 2}}, "r²SCAN against r²SCAN+rVV10": {"on_each_member's_sign": {"agree": 4, "disagree": 0}, "on_each_pair's_order": {"agree": 0, "disagree": 4, "too_close_to_tell": 2}, "mean_difference": 2.65, "mean_absolute_difference_as_percent_of_the_mean_size": 8.9, "mean_absolute_difference_in_changes_between_members_as_percent_of_their_mean_size": 361.1}, "PBEsol against r²SCAN+rVV10": {"on_each_member's_sign": {"agree": 4, "disagree": 0}, "on_each_pair's_order": {"agree": 4, "disagree": 0, "too_close_to_tell": 2}, "mean_difference": 1.35, "mean_absolute_difference_as_percent_of_the_mean_size": 4.5, "mean_absolute_difference_in_changes_between_members_as_percent_of_their_mean_size": 44.4}, "LDA against r²SCAN+rVV10": {"on_each_member's_sign": {"agree": 4, "disagree": 0}, "on_each_pair's_order": {"agree": 4, "disagree": 0, "too_close_to_tell": 2}, "mean_difference": -1.5, "mean_absolute_difference_as_percent_of_the_mean_size": 5.0, "mean_absolute_difference_in_changes_between_members_as_percent_of_their_mean_size": 94.4}}}, {"quantity": "the polar phase's e33, in C/m²", "methods_and_checks": ["DFT, for one domain at 0 K, from structures that the learned potential PET-MAD proposed. Each functional has its own relaxations. Signs are for an axis along the polarisation, as counted from the fluorite structure. This quantity wasn't checked against measurements in HfO2 or ZrO2."], "members": [{"member": "(001)", "r²SCAN+rVV10": -2.57, "r²SCAN": -2.54, "PBEsol": -2.5, "LDA": -2.62}, {"member": "(111)", "r²SCAN+rVV10": -2.03, "r²SCAN": -2.27, "PBEsol": -1.98, "LDA": -1.86}, {"member": "(011)", "r²SCAN+rVV10": -2.14, "r²SCAN": -2.23, "PBEsol": -2.02, "LDA": -2.0}, {"member": "(101)", "r²SCAN+rVV10": -2.49, "r²SCAN": -3.7, "PBEsol": -2.49, "LDA": -2.05}], "agreement": {"margin": 0.015, "all methods": {"on_each_member's_sign": {"agree": 4, "disagree": 0}, "on_each_pair's_order": {"agree": 4, "disagree": 2}}, "r²SCAN against r²SCAN+rVV10": {"on_each_member's_sign": {"agree": 4, "disagree": 0}, "on_each_pair's_order": {"agree": 4, "disagree": 2}, "mean_difference": -0.378, "mean_absolute_difference_as_percent_of_the_mean_size": 17.0, "mean_absolute_difference_in_changes_between_members_as_percent_of_their_mean_size": 196.4}, "PBEsol against r²SCAN+rVV10": {"on_each_member's_sign": {"agree": 4, "disagree": 0}, "on_each_pair's_order": {"agree": 5, "disagree": 0, "too_close_to_tell": 1}, "mean_difference": 0.06, "mean_absolute_difference_as_percent_of_the_mean_size": 2.6, "mean_absolute_difference_in_changes_between_members_as_percent_of_their_mean_size": 19.3}, "LDA against r²SCAN+rVV10": {"on_each_member's_sign": {"agree": 4, "disagree": 0}, "on_each_pair's_order": {"agree": 6, "disagree": 0}, "mean_difference": 0.175, "mean_absolute_difference_as_percent_of_the_mean_size": 8.7, "mean_absolute_difference_in_changes_between_members_as_percent_of_their_mean_size": 76.1}}}, {"quantity": "the polar phase's d33 with its plane clamped, in pm/V", "methods_and_checks": ["DFT, for one domain at 0 K, from structures that the learned potential PET-MAD proposed. Each functional has its own relaxations. Signs are for an axis along the polarisation, as counted from the fluorite structure. This quantity wasn't checked against measurements in HfO2 or ZrO2."], "members": [{"member": "(001)", "note": "Its own record lists a doubt. The polar phase's softest strain has a modulus of 49 GPa in r²SCAN+rVV10, 32 GPa in r²SCAN, 46 GPa in PBEsol and 64 GPa in LDA, so the constants d that involve it are uncertain.", "r²SCAN+rVV10": -7.84, "r²SCAN": -7.72, "PBEsol": -7.9, "LDA": -8.15}, {"member": "(111)", "r²SCAN+rVV10": 0.8, "r²SCAN": 1.52, "PBEsol": 1.23, "LDA": 1.29}, {"member": "(011)", "r²SCAN+rVV10": -3.84, "r²SCAN": -3.77, "PBEsol": -3.79, "LDA": -3.52}, {"member": "(101)", "r²SCAN+rVV10": -2.03, "r²SCAN": -1.74, "PBEsol": -1.81, "LDA": -1.28}], "agreement": {"margin": 0.05, "all methods": {"on_each_member's_sign": {"agree": 4, "disagree": 0}, "on_each_pair's_order": {"agree": 6, "disagree": 0}}, "r²SCAN against r²SCAN+rVV10": {"on_each_member's_sign": {"agree": 4, "disagree": 0}, "on_each_pair's_order": {"agree": 6, "disagree": 0}, "mean_difference": 0.3, "mean_absolute_difference_as_percent_of_the_mean_size": 8.3, "mean_absolute_difference_in_changes_between_members_as_percent_of_their_mean_size": 7.6}, "PBEsol against r²SCAN+rVV10": {"on_each_member's_sign": {"agree": 4, "disagree": 0}, "on_each_pair's_order": {"agree": 6, "disagree": 0}, "mean_difference": 0.16, "mean_absolute_difference_as_percent_of_the_mean_size": 5.2, "mean_absolute_difference_in_changes_between_members_as_percent_of_their_mean_size": 5.9}, "LDA against r²SCAN+rVV10": {"on_each_member's_sign": {"agree": 4, "disagree": 0}, "on_each_pair's_order": {"agree": 6, "disagree": 0}, "mean_difference": 0.312, "mean_absolute_difference_as_percent_of_the_mean_size": 12.9, "mean_absolute_difference_in_changes_between_members_as_percent_of_their_mean_size": 12.1}}}, {"quantity": "the monoclinic phase's static permittivity normal to the film, with its long axis (when stress-free) at about 45° to the film's normal, its twofold axis in the film's plane and the normal within its obtuse angle", "methods_and_checks": ["DFT, for one domain at 0 K, from structures that the learned potential PET-MAD proposed. Each functional has its own relaxations. Against measurements, the static permittivity of stress-free cells in r²SCAN+rVV10 had errors of −31 to +145% (8 values) in HfO2 and its alloys and −11 to +27% (6 values) in ZrO2 and its alloys."], "members": [{"member": "(011)", "r²SCAN+rVV10": 22.8, "r²SCAN": 23.2, "PBEsol": 23.4, "LDA": 22.0}, {"member": "(101)", "r²SCAN+rVV10": 21.5, "r²SCAN": 21.7, "PBEsol": 22.1, "LDA": 20.9}], "agreement": {"margin": 0.2, "all methods": {"on_each_member's_sign": {"agree": 2, "disagree": 0}, "on_each_pair's_order": {"agree": 1, "disagree": 0}}, "r²SCAN against r²SCAN+rVV10": {"on_each_member's_sign": {"agree": 2, "disagree": 0}, "on_each_pair's_order": {"agree": 1, "disagree": 0}, "mean_difference": 0.3, "mean_absolute_difference_as_percent_of_the_mean_size": 1.4, "mean_absolute_difference_in_changes_between_members_as_percent_of_their_mean_size": 15.4}, "PBEsol against r²SCAN+rVV10": {"on_each_member's_sign": {"agree": 2, "disagree": 0}, "on_each_pair's_order": {"agree": 1, "disagree": 0}, "mean_difference": 0.6, "mean_absolute_difference_as_percent_of_the_mean_size": 2.7, "mean_absolute_difference_in_changes_between_members_as_percent_of_their_mean_size": 0.0}, "LDA against r²SCAN+rVV10": {"on_each_member's_sign": {"agree": 2, "disagree": 0}, "on_each_pair's_order": {"agree": 1, "disagree": 0}, "mean_difference": -0.7, "mean_absolute_difference_as_percent_of_the_mean_size": 3.2, "mean_absolute_difference_in_changes_between_members_as_percent_of_their_mean_size": 15.4}}}]}